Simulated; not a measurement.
{"formula": "Sc2AsI2", "space_group": "P-3m1", "property": "relaxed structure and formation energy", "method": {"name": "r²SCAN+rVV10", "program": "our DFT code", "known_error": "On layered crystals in our tests, it missed measured formation enthalpies by 0.08 eV per atom and volumes by 1.9% on average. Its competing phases and elements may have used any of our builds. Put on one zero, their energies agreed within 0.13 meV per atom in nine of ten, but about one magnetic run in fifty ended in another state."}, "notes": ["A learned potential took the relaxation's first steps, and DFT finished it. No distortion of lower symmetry was looked for, except any that an order of spins or orbitals brings, so the crystal may be unstable against one.", "The values with spin–orbit coupling rest on a further run, with no atom moved. All the others leave it out. In our tests on six compounds, our DFT code and VASP differed by 0.01 eV per atom on average in the coupling's effect on the formation energy.", "The hull is built from a list of measured and predicted phases of these elements, in the same method. Most of those were relaxed by a learned potential and then loosely by DFT, which in a few left the potential's cell as it was.", "In our tests the cohesive energies of 22 transition metals missed by 0.4 eV per atom on average, and a compound carries its elements' errors in proportion.", "The states at the Fermi level are averaged over about 0.1 eV."], "values": {"formation_energy_eV_per_atom": -1.529, "energy_above_hull_meV_per_atom": 0, "cohesive_energy_eV_per_atom": 4.41, "band_gap_eV": 0.0, "states_at_fermi_level_per_eV_per_atom": 0.34, "unenhanced_sommerfeld_coefficient_mJ_per_K2_per_mol_of_atoms": 0.8, "density_g_per_cm3": 5.03, "volume_Å3_per_atom": 27.67, "magnetic_order": "none", "formation_energy_with_spin_orbit_eV_per_atom": -1.519, "band_gap_with_spin_orbit_eV": 0.0, "states_at_fermi_level_with_spin_orbit_per_eV_per_atom": 0.34, "dimensions_of_bonding": 2, "is_polar": false, "nearest_neighbours_Å": {"Sc–As": 2.69, "Sc–I": 2.98}, "neighbours": {"Sc": "3 As at 2.69 Å and 3 I at 2.98 Å [ScAs₃I₃ octahedron, angles 83 to 95°]", "As": "6 Sc at 2.69 Å", "I": "3 Sc at 2.98 Å"}, "shortest_distances_of_other_pairs_Å": {"Sc–Sc": 3.66}, "lowest_mixture_of_other_formulas": [{"formula": "Sc4AsI6", "space_group": "Pbam", "share_of_atoms": 0.733, "formation_energy_eV_per_atom": -1.409, "structure_is_by_analogy": true}, {"formula": "ScAs", "space_group": "Fm-3m", "share_of_atoms": 0.267, "formation_energy_eV_per_atom": -1.612, "structure_is_from": "the Materials Project"}], "energy_above_that_mixture_meV_per_atom": -66}, "structure": {"cell": {"a": 3.96, "c": 10.185}, "sites": [["Sc", "2d", "1/3", "2/3", 0.14], ["As", "1a", 0, 0, 0], ["I", "2d", "1/3", "2/3", 0.673]], "relaxed_in": "r²SCAN+rVV10", "before_relaxation": {"source": "a calculated one from the Alexandria database", "space_group": "P-3m1", "cell": {"a": 3.988, "c": 10.766}, "sites": [["Sc", "2d", "1/3", "2/3", 0.1331], ["As", "1a", 0, 0, 0], ["I", "2d", "1/3", "2/3", 0.6893]]}}, "notes_on_the_results": {"notes": ["Through its 3 As and 3 I, Sc shares edges with 9 Sc, and corners with 3 Sc (Sc–As–Sc 180°).", "The strongest bonds, judged by their lengths, form layers, and the shortest contact between those is I–I at 4.20 Å.", "The formation energy is relative to hcp Sc (ferromagnetic in r²SCAN+rVV10, unlike the real metal; the moments lower that metal by about 40 meV per Sc atom), grey As and solid I₂.", "Another structure of this formula, one from Alexandria in space group R-3m, is level with the crystal, and has nearly the same volume.", "No lower state came from starting with parallel spins. The first, coarse run had moments, which died in the relaxation."]}, "run_times": {"relaxation_and_ground_state": ["The learned potential PET-MAD, first guess at the structure, which DFT may not use (5 atoms): 19 s on 4 vCPUs (AMD EPYC).", "Our DFT code, r²SCAN+rVV10 single point, 4 runs (5 atoms): from 7 s (243 k-points, light settings) to 10 s (243 k-points, spin-polarised, light settings) on 4 vCPUs (Intel Xeon), summing to 36 s.", "Our DFT code, r²SCAN+rVV10 relaxation, 3 runs (5 atoms): from 15 s to 17 s (both of those: 400 k-points, spin-polarised, 6 steps) on 16 vCPUs (Intel Xeon), summing to 47 s.", "Our DFT code, r²SCAN+rVV10 single point with band energies (5 atoms, 400 k-points, bands at 235 k-points): 7 s on 16 vCPUs (Intel Xeon).", "Our DFT code, r²SCAN+rVV10 single point with density of states (5 atoms, 144 k-points, 1,152-point k-mesh for the density of states): 13 s on 4 vCPUs (Intel Xeon).", "Our DFT code, r²SCAN+rVV10+SOC single point with density of states (5 atoms, 144 k-points, 1,152-point k-mesh for the density of states): 20 s on 16 vCPUs (Intel Xeon).", "Together these used 24 vCPU-minutes."]}}